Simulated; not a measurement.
{"formula": "ZnGa3ON3", "space_group": "P1", "property": "point defect", "of": {"defect": "N vacancy", "site": ["N", "1a", 0.1498, 0.326, 0.4403]}, "method": {"name": "r²SCAN supercell at one k-point, searched from several starting structures in PBEsol, corrected for its size, and set against HSE06's band edges", "program": "VASP 6.6.1, with our DFT code for the band edges and the permittivity, and pydefect 0.10.1 for the correction", "known_error": "Seven anion vacancies' levels were 0.6 eV from measured ones on average; formation energies were 0.5 eV off for Schottky and Frenkel pairs, nearly all in halides, and a like calculation of neutral oxygen vacancies was 0.8 eV off."}, "notes": ["The remaining notes are on the crystal's structure and ground state.", "The gap of an oxide of Zn, Cd, In or tetravalent Sn in r²SCAN is often half the real one."], "caution": "Some of these results are doubtful; see the notes after them.", "values": {"host_band_gap_eV": 2.61, "stable_charges": [3, 1, 0], "further_charges_may_be_stable": true, "transition_levels": [{"charges": "+3/+1", "above_valence_band_eV": 0.34, "below_conduction_band_eV": 2.27}, {"charges": "+1/0", "above_valence_band_eV": 2.55, "below_conduction_band_eV": 0.06}], "formation_energy_with_fermi_level_at_valence_band_top_eV": {"+3": -0.65, "+2": -0.23, "+1": 0.04, "0": 2.58, "-1": 5.53}, "formation_energy_with_fermi_level_in_mid_gap_eV": 1.34, "growth_for_these_energies": {"chemical_potentials_from_elements_at_0_K_eV": {"N": -0.88}, "in_equilibrium_with": ["the phases into which the crystal would decompose, in its place", "elemental Zn", "solid GaN from the Materials Project", "solid ZnGaON from our own calculations", "solid ZnGa₂O₄ from the Materials Project"]}, "unpaired_electrons": {"+3": 0, "+1": 0, "0": 1}, "capture_of_a_carrier": {"charge_before": 3, "captures": "electron", "zero_phonon_line_eV": 2.19, "relaxation_energy_eV": 0.96, "mean_phonon_energy_meV": 36, "huang_rhys_factor": 27.0, "classical_barrier_to_nonradiative_capture_eV": 0.39, "emission_peak_if_radiative_eV": 1.23, "emission_width_at_300_K_eV": 0.56}}, "structure": {"cell": {"a": 6.395, "b": 6.395, "c": 10.393, "alpha": 90.03, "beta": 90.05, "gamma": 119.99}, "sites": [["Zn", "1a", 0, 0, 0], ["Zn", "1a", 0.1609, 0.8238, 0.2469], ["Zn", "1a", 0.4902, 0.496, 0.4992], ["Zn", "1a", 0.6615, 0.8387, 0.7503], ["Ga", "1a", 0.1494, 0.3239, 0.7559], ["Ga", "1a", 0.1569, 0.3376, 0.2557], ["Ga", "1a", 0.1579, 0.8303, 0.7543], ["Ga", "1a", 0.4832, 0.9973, 0.0055], ["Ga", "1a", 0.4829, 0.487, 0.0044], ["Ga", "1a", 0.5011, 0.0031, 0.5057], ["Ga", "1a", 0.6481, 0.828, 0.2561], ["Ga", "1a", 0.6577, 0.3231, 0.7541], ["Ga", "1a", 0.6584, 0.3285, 0.2543], ["Ga", "1a", 0.983, 0.4841, 0.5039], ["Ga", "1a", 0.985, 0.0023, 0.5061], ["Ga", "1a", 0.9913, 0.4963, 0.0042], ["O", "1a", 0.1554, 0.8286, 0.4501], ["O", "1a", 0.4846, 0.4846, 0.7016], ["O", "1a", 0.6442, 0.8216, 0.9498], ["O", "1a", 0.9831, 1.0011, 0.1995], ["N", "1a", 0.1498, 0.326, 0.4403], ["N", "1a", 0.1599, 0.338, 0.9402], ["N", "1a", 0.16, 0.8228, 0.9407], ["N", "1a", 0.4841, 0.9993, 0.69], ["N", "1a", 0.4898, 0.4957, 0.1915], ["N", "1a", 0.4992, 0.0016, 0.1899], ["N", "1a", 0.6564, 0.3294, 0.9406], ["N", "1a", 0.6594, 0.3262, 0.4404], ["N", "1a", 0.6602, 0.8367, 0.441], ["N", "1a", 0.9837, 0.4865, 0.19], ["N", "1a", 0.9896, 0.4962, 0.6905], ["N", "1a", 0.9998, 0.9996, 0.6908]], "relaxed_in": "r²SCAN", "starting_structure": "a calculated one from the Open Quantum Materials Database"}, "ground_state": {"method": "r²SCAN", "program": "our DFT code", "energy_above_hull_meV_per_atom": 32, "magnetic_order": "none"}, "notes_on_the_results": {"notes": ["Charges from +3 to −1 were calculated, in a supercell of 96 atoms whose images lie 11.1 Å apart. There, at one mean-value k-point, away from Γ, VASP relaxed 15 defect structures with PBEsol, and then, with r²SCAN, the best at each charge that the defect held. A relaxation stops, often at its first step in the second functional, once it is predicted to gain under 4 meV more in the first or 8 meV in the second, and that gain is counted. One that runs out of steps may have up to 50 meV left. The size correction (after Kumagai and Oba) uses a static permittivity of 9.6 to 10.9 by axis. Of three sites it is on the one that is lowest at a charge of +3, by 0.13 and 0.81 eV in PBEsol. Its other charges were started only there, and on another site its levels may differ. Of the twelve sites that N has, only three were calculated.", "Aligned by the mean electrostatic potential, HSE06's valence-band top lies 0.64 eV below r²SCAN's, and its conduction-band bottom 0.30 eV above r²SCAN's, whose gap is 1.67 eV with the supercell's settings. Unless it is said below, a deep level stays put while those edges move, so its depth changes by that edge's shift.", "The level (+3/+1) takes more than one electron at once, but there the charge +2 lies 0.08 eV higher, so near that a negative U isn't shown. No negative state was found to be stable in the gap (though the crossing (0/−1) lies only 0.33 eV inside the conduction band).", "At a charge of +3, its 3 nearest Ga (at first 1.92 Å away) move about 0.5 Å outwards, and its nearest Zn (at first 1.98 Å away) moves about 0.35 Å outwards. At a charge of +1, its 3 nearest Ga (at first 1.92 Å away) move by under 0.05 Å on average, and its nearest Zn (at first 1.98 Å away) moves about 0.1 Å inwards. At a charge of 0, with one unpaired electron, its 3 nearest Ga (at first 1.92 Å away) move about 0.05 Å inwards, and its nearest Zn (at first 1.98 Å away) moves about 0.2 Å inwards.", "By these energies the crystal can't form from N₂ and O₂ at 1000 K and 1 bar (−1.03 eV for N and −1.10 eV for O), so, of the growths that its competing phases allow, the one that needs the least of those gases is taken, whether or not it is the best. These energies put the crystal 32 meV per atom above its competing phases of other formulas, so it is taken as level with them, which narrows the chemical potentials' range or fixes them.", "At a charge of +3 the defect can capture an electron from the conduction-band bottom, which frees 2.19 eV. The atoms then move, by 4.7 amu^½ Å in mass-weighted distance, and give 0.96 eV to phonons, so the emission peaks at 1.23 eV. Of that relaxation, 0.14 eV is the correction for the cell's size, mostly for the ions' polarisation beyond it. The motion and its forces are only those within the cell. By the forces that set off that motion, the phonons' mean energy is 36 meV, and so the Huang–Rhys factor is 27. That makes the band 0.44 eV wide at half its height in the cold, and 0.56 eV at 300 K. The two states' parabolas cross 0.39 eV up, which is the classical barrier to capture without light. Any error in HSE06's gap passes into these energies. This capture is at the level (+3/+2), 0.42 eV above the valence-band top and 2.19 eV below the conduction-band bottom. That isn't among the levels above, since the state at a charge of +2 misses being stable by 0.08 eV where it comes nearest. In that state, with one unpaired electron, its 3 nearest Ga (at first 1.92 Å away) move about 0.2 Å outwards, and its nearest Zn (at first 1.98 Å away) moves about 0.1 Å outwards. Stiff modes rule the phonons' mean energy, so the Huang–Rhys factor is a lower bound. In our tests in GaN, this method's emission peaks were 0.15 to 0.9 eV too low.", "With the Fermi level at the valence-band top, O on N's site and a distant vacancy of O together cost 1.5 eV less, so there this vacancy may turn into such a pair.", "With the Fermi level less than 0.22 eV above the valence-band top its energy is below zero, so it would form until it had pushed the Fermi level back.", "At a charge of −1, where it isn't stable, the last carriers may be the band's own, which only so small a cell holds near the defect. The level (+3/+1) lies inside r²SCAN's own valence band, and would leave the gap if it moved with that edge to HSE06's. The level (+1/0) lies inside r²SCAN's own conduction band, and would leave the gap if it moved with that edge to HSE06's. HSE06 often makes so wide a gap too narrow, by a few tenths of an eV or, in the widest, by over 2 eV, so levels may lie further from one edge or both than is given, and one just inside the true gap may be missed. The edges' error also passes into the formation energies of charged states, and of those with a shallow or localised carrier."]}, "run_times": {"this_property": ["Our DFT code, r²SCAN single point (32 atoms, 32 k-points): 27 s on 4 vCPUs (Intel Xeon 6975P-C).", "Our DFT code, HSE06 single point (32 atoms, 32 k-points): 8.1 min on 16 vCPUs (AMD EPYC).", "Our DFT code, r²SCAN single point with band energies (32 atoms, 60 k-points, bands at 4 k-points): 56 s on 16 vCPUs (Intel Xeon).", "Our DFT code, r²SCAN DFPT Γ-point phonons, permittivity and Born charges with their ground state (32 atoms, 60 k-points, 120-point k-mesh for the density and further k-points of its own for the field's response): 13 min on 16 vCPUs (AMD EPYC).", "pydefect, finite-size charge corrections, 18 runs: 2 to 3 s each on 4 vCPUs, summing to 39 s.", "Its runs, timed or not, include those on the perfect crystal, and any on an element, but not those behind its hull of competing phases."]}}